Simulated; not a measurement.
{"formula": "C9H12N6O5", "space_group": "P-1", "property": "spin–orbit splittings at the band edges", "method": {"name": "r²SCAN with spin–orbit coupling", "program": "dft", "known_error": "In our tests on 11 semiconductors with no atom heavier than tellurium, r²SCAN's split-off energies were typically 5% under the measured ones (in Carrier and Wei, arXiv:cond-mat/0403409), while its gaps are usually too narrow, and its spin splittings have had only one test against measurement (Sakano et al., arXiv:1205.3005)."}, "notes": ["The bands, and so the gap, were made self-consistent with spin–orbit coupling, with no atom moved.", "The crystal has an inversion, which with time reversal keeps every level twofold, so no band's spins are split.", "Coordinates of k are in the reciprocal axes of the conventional cell.", "The remaining notes are on the crystal's structure and ground state.", "In a crystal of molecules, the gap in r²SCAN+rVV10 was typically 35 to 45% narrower than by G₀W₀ in our tests."], "values": {"r²SCAN_gap_without_the_coupling_eV": 2.04, "r²SCAN_gap_with_the_coupling_eV": 2.04, "valence_top_at": "zone-boundary point k = (0.5, 0.5, 0.5)", "conduction_bottom_at": "zone-boundary point k = (0, 0.5, 0.5)", "valence_spin_splitting_meV": 0, "valence_spin_splitting_coefficient_α_eV_Å": 0, "conduction_spin_splitting_meV": 0, "conduction_spin_splitting_coefficient_α_eV_Å": 0}, "structure": {"cell": {"a": 7.41, "b": 8.112, "c": 9.557, "alpha": 80.31, "beta": 89.08, "gamma": 75.64}, "sites": [["C", "2i", 0.0052, 0.2666, 0.0059], ["C", "2i", 0.0793, 0.8594, 0.1722], ["C", "2i", 0.1565, 0.0215, 0.6649], ["C", "2i", 0.1828, 0.6976, 0.9448], ["C", "2i", 0.1887, 0.1582, 0.5436], ["C", "2i", 0.2304, 0.4416, 0.4643], ["C", "2i", 0.3212, 0.7574, 0.0143], ["C", "2i", 0.3964, 0.8926, 0.2091], ["C", "2i", 0.4148, 0.3904, 0.3918], ["H", "2i", 0.0993, 0.3657, 0.1594], ["H", "2i", 0.1246, 0.9862, 0.334], ["H", "2i", 0.1176, 0.4731, 0.3847], ["H", "2i", 0.18, 0.9002, 0.6248], ["H", "2i", 0.1998, 0.3299, 0.6782], ["H", "2i", 0.2296, 0.5564, 0.5101], ["H", "2i", 0.2548, 0.0058, 0.7526], ["H", "2i", 0.2698, 0.2869, 0.038], ["H", "2i", 0.355, 0.0312, 0.2089], ["H", "2i", 0.4102, 0.8231, 0.3181], ["H", "2i", 0.4642, 0.5673, 0.7855], ["H", "2i", 0.472, 0.1394, 0.8439], ["O", "2i", 0.1398, 0.5507, 0.773], ["O", "2i", 0.1958, 0.1345, 0.419], ["O", "2i", 0.408, 0.4698, 0.2591], ["O", "2i", 0.447, 0.7094, 0.5486], ["O", "2i", 0.4825, 0.7393, 0.9759], ["N", "2i", 0.0328, 0.9362, 0.285], ["N", "2i", 0.051, 0.19, 0.8921], ["N", "2i", 0.1369, 0.3087, 0.073], ["N", "2i", 0.2059, 0.3072, 0.5768], ["N", "2i", 0.2484, 0.6087, 0.841], ["N", "2i", 0.2599, 0.84, 0.1289]], "relaxed_in": "r²SCAN+rVV10", "starting_structure": "a measured one from the Crystallography Open Database"}, "ground_state": {"method": "r²SCAN+rVV10", "program": "dft", "energy_above_hull_meV_per_atom": 204, "magnetic_order": "none"}, "notes_on_the_results": {"notes": ["Without the coupling, neither edge is a threefold level that lies clear of the other bands, so no split-off energy is given."]}, "run_times": {"this_property": ["r²SCAN single point, 2 runs (64 atoms): 4 s (18 k-points) and 9 s (75 k-points) on 16 vCPUs (AMD EPYC).", "r²SCAN single point with band energies, 3 runs (64 atoms, 18 k-points): from 5 s (bands at 15 k-points) to 15 s (bands at 94 k-points) on 16 vCPUs (AMD EPYC), summing to 31 s.", "r²SCAN+SOC single point with band energies (64 atoms, 18 k-points, with a search for the band edges over many further k-points): 48 s on 16 vCPUs (Intel Xeon).", "Together these used 25 vCPU-minutes."]}}